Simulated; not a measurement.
{"formula": "Mg2ZnAl9", "space_group": "P4/mmm", "property": "Bader charges", "method": {"name": "r²SCAN, with Bader's analysis of the density", "program": "our DFT code", "known_error": "In our tests on over 100 crystals, our DFT code's and VASP's mean charges of an element differed by 0.01 e in the median, and by about 0.3 e at most, in perchlorates, where our DFT code's match a calculation with all the electrons."}, "notes": ["Sites are numbered by element in the order of the structure's list, and are given only where an element's atoms differ by 0.05 e or more.", "A Bader charge is not an oxidation state: in a salt it's usually smaller, and in an alloy it also counts how the atoms share the space.", "Our own script averages the atoms' charges, and gives any maximum of the density on a bond between two like atoms of a non-metal or metalloid to those atoms.", "Electrons between the atoms, as in an electride, count as an atom's unless the density has a maximum there."], "values": {"mean_charges_e": {"Mg": 1.55, "Zn": -0.5, "Al": -0.29}, "charges_of_unlike_sites_e": {"Al1": 0.05, "Al2": -0.53, "Al3": -0.5, "Al4": -0.15}, "mean_basin_volumes_Å3": {"Mg": 5.8, "Zn": 17.3, "Al": 19.1}}, "structure": {"cell": {"a": 4.053, "c": 12.244}, "sites": [["Mg", "2g", 0, 0, 0.3311], ["Zn", "1a", 0, 0, 0], ["Al", "1c", 0.5, 0.5, 0], ["Al", "2e", 0, 0.5, 0.5], ["Al", "2h", 0.5, 0.5, 0.3301], ["Al", "4i", 0, 0.5, 0.1607]], "relaxed_in": "r²SCAN", "starting_structure": "a calculated one from the Alexandria database"}, "ground_state": {"method": "r²SCAN", "program": "our DFT code", "energy_above_hull_meV_per_atom": 53, "magnetic_order": "none"}, "run_times": {"this_property": ["Our DFT code, r²SCAN single point with Bader charges (12 atoms, 432 k-points): 23 s on 4 vCPUs (Intel Xeon)."]}}